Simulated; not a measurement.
{"reaction": "SiF(OMe)3 → Si(OMe)3 + F", "what": "Loss of F from fluorotrimethoxysilane as a radical, in the gas", "ligands": {"OMe": "methoxo"}, "about": "Each species is calculated as one uncharged molecule in vacuum, in its lowest form found, whatever its form in a real solid, liquid or vapour. Molecules are chosen to fill series, and some have never been made.", "series": ["Loss of F from MF(OMe)3 as a radical, in the gas", "Loss of X from Si(OMe)3X as a radical, in the gas", "Loss of F from SiFZ3 as a radical, in the gas", "Loss of F from SiFₙ(OMe)₄₋ₙ as a radical, in the gas"], "method": {"program": "The DFT code, in Gaussian basis sets, with all electrons and scalar relativity (X2C).", "structures": "Shapes, conformers and spins were searched with the learned potential OrbMol-v2. The lowest few of each spin were then relaxed in PBE0-D3(BJ), which also gave the harmonic vibrations. That used x2c-TZVPPall on C and H, and the energies' basis on other atoms.", "energies": "Single points on those structures, each with a search for lower electronic states, in x2c-TZVPPall (quadruple zeta from K on) with added diffuse functions, and with no counterpoise correction. Open shells are unrestricted, and so is a singlet where that lowers it. Each species has the spin that is lowest in ωB97M-V, which is the main method. ωB97M(2) is a double hybrid.", "CCSD(T)": "On restricted Hartree–Fock orbitals, in x2c-TZVPPall, plus MP2's change on going to x2c-QZVPPall with added diffuse functions. Hf to Hg instead have cc-pwCVTZ-PP and cc-pwCVQZ-PP, with core potentials. The valence is correlated, with any shells just under it, and the rest is frozen. It isn't extrapolated to a complete basis.", "thermal_terms": "An ideal gas at 1 bar, of rigid rotors with PBE0-D3(BJ)'s unscaled harmonic vibrations. The entropy of modes under about 100 cm⁻¹ is damped by Grimme's formula. Only one conformer counts, so entropies and free energies of floppy molecules are rough. All the methods share these terms, and the spin–orbit shift.", "charges_and_bond_orders": "Intrinsic charges and spin populations come from the DFT code's own form of intrinsic atomic orbitals, and bond orders are Wiberg–Mayer indices in similar orbitals.", "spin_orbit_coupling": "Only degenerate radicals' first-order lowering is counted, from their PBE0 orbitals, or for a free atom from the DFT code's built-in PBE atom."}, "check_against_measurements": "On 36 measured main-group bond enthalpies (nearly all to H, halogens or alkyls, and none of them to Ga or In), ωB97M-V is off by a mean of 10 kJ/mol (3.1%), and passes the marks that were set beforehand. Its changes between like molecules are 18% off, and 40 of the 40 clear ones have the right sign. The other methods' mean errors are PBE0-D3(BJ) 4.7% on 39, r²SCAN-D4 5.4% on 39, ωB97M(2) 3.3%, CCSD(T) 3.3% on 38. Cases that the two ωB97M functionals were probably fitted to don't count for those.", "check_of_the_search": "Of 139 random reactions that were searched again, with 2.5 times the effort and other random starts, 0 of 263 species and 2 of 32 saddles came out over 4 kJ/mol lower. The largest fall in a barrier was 41 kJ/mol (13%). The reaction enthalpies moved by a mean of 0.1 kJ/mol (0.04%). That leaves out 1 whose repeat hadn't ended.", "products_less_reactants": {"enthalpy_at_298_K_kJ_per_mol": {"ωB97M-V": 689.5, "PBE0-D3(BJ)": 658.9, "r²SCAN-D4": 666.8, "ωB97M(2)": 682.2, "CCSD(T)": 688.7}, "agreement": "The 5 values agree on its sign. They span 31 kJ/mol, or 4% of ωB97M-V's.", "its_parts_kJ_per_mol": {"ωB97M-V electronic energy": 697.9, "spin–orbit shift": -1.7, "PBE0-D3(BJ) zero-point energy": -11.2, "heating to 298 K": 4.5}, "PBE0-D3(BJ)_entropy_at_298_K_J_per_mol_K": 149, "ωB97M-V_Gibbs_energy_at_1_bar_kJ_per_mol": {"298 K": 645, "500 K": 615, "700 K": 584}, "D3(BJ)_dispersion's_part_of_PBE0's_value_kJ_per_mol": 2.7}, "the_broken_bond_in_PBE0-D3(BJ)": {"ligand": "F", "distances_Å": {"Si–F": 1.598}, "bond_order": 0.64, "relaxed_force_constant_N_per_m": 505, "ligand's_intrinsic_charge_e": -0.57, "ligand's_Bader_charge_e": -0.86, "electronic_energy_to_part_the_unrelaxed_fragments_kJ_per_mol": 671, "their_relaxation_afterwards_kJ_per_mol": {"the rest": -4, "the ligand": 0}}, "ceilings_on_the_rate": {"method": "A rough ceiling, as no path was searched: the equilibrium constant, times the rate at which the two products would rejoin if every collision of hard spheres 5 Å across did so, and at most kT/h. A barrier to rejoining, a change of spin or the need to line up makes the real rate lower, perhaps by powers of ten. It's the forward rate alone, in the high-pressure limit, so a small molecule at a reactor's pressure can be far slower, and a surface far faster. The rates aren't checked against measurements, and an error of 10 kJ/mol changes one 8-fold at 300 °C. The methods share their entropies, whose error can be tenfold too, and isn't in the spread.", "200 °C": {"log10_of_the_rate_per_s": {"ωB97M-V": -58.3, "PBE0-D3(BJ)": -55.0, "r²SCAN-D4": -55.8, "ωB97M(2)": -57.5, "CCSD(T)": -58.2}, "spread_across_methods_in_powers_of_ten": 3.4, "in_ωB97M-V": {"set_by": "the products' parting", "ΔH_kJ_per_mol": 691, "log10_of_the_prefactor_of_exp(−ΔH/RT)_per_s": 17.9}}, "300 °C": {"log10_of_the_rate_per_s": {"ωB97M-V": -45.1, "PBE0-D3(BJ)": -42.3, "r²SCAN-D4": -43.0, "ωB97M(2)": -44.4, "CCSD(T)": -45.0}, "spread_across_methods_in_powers_of_ten": 2.8, "in_ωB97M-V": {"set_by": "the products' parting", "ΔH_kJ_per_mol": 691, "log10_of_the_prefactor_of_exp(−ΔH/RT)_per_s": 17.9}}, "400 °C": {"log10_of_the_rate_per_s": {"ωB97M-V": -35.8, "PBE0-D3(BJ)": -33.4, "r²SCAN-D4": -34.0, "ωB97M(2)": -35.2, "CCSD(T)": -35.7}, "spread_across_methods_in_powers_of_ten": 2.4, "in_ωB97M-V": {"set_by": "the products' parting", "ΔH_kJ_per_mol": 691, "log10_of_the_prefactor_of_exp(−ΔH/RT)_per_s": 17.9}}}, "species": [{"species": "SiF(OMe)3", "name": "fluorotrimethoxysilane", "formula": "C3H9FO3Si", "spin": "singlet", "starts_relaxed": {"by the learned potential": 32, "by DFT, until clearly higher": 3}, "in_PBE0-D3(BJ)": {"bonds_to_the_centre": [{"ligand": "F", "count": 1, "distances_Å": {"Si–F": 1.598}, "bond_order": 0.64, "relaxed_force_constant_N_per_m": 505, "ligand's_intrinsic_charge_e": -0.57}, {"ligand": "OMe", "count": 3, "distances_Å": {"Si–O": 1.613}, "bond_order": 0.79, "relaxed_force_constant_N_per_m": 526, "ligand's_intrinsic_charge_e": -0.45}], "angles_degrees": {"F–Si–O": [109], "O–Si–O": [110]}, "centre's_charge_e": {"intrinsic": 1.91, "Bader": 3.29}, "dipole_moment_D": 0.15, "highest_filled_level_eV": -8.54, "orbital_gap_eV": 8.4, "zero_point_energy_kJ_per_mol": 346.8, "entropy_at_298_K_J_per_mol_K": 437, "strongest_harmonic_infrared_bands_[cm⁻¹,km/mol]": [[878, 216], [901, 181], [1158, 682], [1223, 409], [3034, 165]], "atoms_Å": "Si 0.000 0.000 0.000; F -0.356 -1.402 -0.677; C 0.289 -1.030 2.460; O -0.303 -0.095 1.581; H 1.371 -0.885 2.514; H -0.136 -0.876 3.451; H 0.083 -2.056 2.144; C -2.325 1.150 -0.683; O -0.912 1.147 -0.672; H -2.655 2.027 -1.241; H -2.723 1.208 0.333; H -2.719 0.255 -1.171; C 2.172 0.413 -1.519; O 1.562 0.315 -0.249; H 1.750 1.243 -2.092; H 3.235 0.594 -1.369; H 2.050 -0.512 -2.090"}}, {"species": "Si(OMe)3", "name": "trimethoxosilicon", "formula": "C3H9O3Si", "spin": "doublet", "⟨S²⟩_in_ωB97M-V": 0.751, "starts_relaxed": {"by the learned potential": 32, "by DFT, until clearly higher": 2}, "in_PBE0-D3(BJ)": {"bonds_to_the_centre": [{"ligand": "OMe", "count": 3, "distances_Å": {"Si–O": 1.635}, "bond_order": 0.82, "relaxed_force_constant_N_per_m": 456, "ligand's_intrinsic_charge_e": -0.45}], "angles_degrees": {"O–Si–O": [108]}, "centre's_charge_e": {"intrinsic": 1.34, "Bader": 2.45}, "centre's_intrinsic_spin_population": 0.73, "dipole_moment_D": 0.55, "highest_filled_level_eV": -5.62, "orbital_gap_eV": 3.81, "zero_point_energy_kJ_per_mol": 335.6, "entropy_at_298_K_J_per_mol_K": 427, "strongest_harmonic_infrared_bands_[cm⁻¹,km/mol]": [[823, 181], [1141, 726], [1209, 246], [3029, 204], [3098, 80]], "atoms_Å": "Si 0.000 0.000 0.000; C 1.445 -1.307 1.879; O 1.193 -0.985 0.527; H 1.682 -0.411 2.458; H 2.299 -1.983 1.908; H 0.588 -1.808 2.337; C 0.248 -0.805 -2.572; O 0.193 0.224 -1.608; H 0.373 -0.341 -3.551; H 1.093 -1.473 -2.386; H -0.674 -1.394 -2.581; C -0.594 2.602 0.453; O 0.165 1.447 0.743; H -0.453 2.915 -0.584; H -1.661 2.433 0.629; H -0.255 3.400 1.113"}}, {"species": "F", "name": "fluorine atom", "formula": "F", "smiles": "[F]", "spin": "doublet", "⟨S²⟩_in_ωB97M-V": 0.752}], "run_times": ["search over shapes, conformers and spins, with the learned potential OrbMol-v2, 2 runs (16 to 17 atoms): 38 to 45 s each on 4 vCPUs (AMD EPYC).", "PBE0-D3(BJ) relaxations and vibrations, in the DFT code, 2 runs (16 to 17 atoms): 55 to 60 s each on 8 vCPUs (AMD EPYC).", "single points in four functionals, with PBE0's charges and bond orders, in the DFT code, 2 runs (16 to 17 atoms): 38 to 45 s each on 8 vCPUs (AMD EPYC).", "PBE0-D3(BJ) relaxations and vibrations, in the DFT code (1 atoms): 4 s on 4 vCPUs (AMD EPYC).", "single points in four functionals, with PBE0's charges and bond orders, in the DFT code (1 atoms): 3 s on 4 vCPUs (AMD EPYC).", "CCSD(T) in a triple-zeta basis, and MP2 in a quadruple-zeta one, in the DFT code, 2 runs (16 to 17 atoms): 157 to 532 s each on 16 vCPUs (AMD EPYC).", "CCSD(T) in a triple-zeta basis, and MP2 in a quadruple-zeta one, in the DFT code (1 atoms): 4 s on 4 vCPUs (AMD EPYC).", "PBE0-D3(BJ) single points of the two unrelaxed fragments, in the DFT code (16 atoms): 10 s on 4 vCPUs (AMD EPYC)."]}